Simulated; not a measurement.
{"material": "amorphous Zn₇₇In₂₃ oxide", "family": "amorphous oxide semiconductors", "design": {"base": "Zn", "second": "In", "second_percent": 23, "third": null, "third_percent": 0, "fourth": null, "fourth_percent": 0}, "nominal_atomic_percent": {"In": 10.87, "O": 52.72, "Zn": 36.41}, "method": "One cell of this glass, which learned potentials quenched from the melt and DFT then relaxed. One cell's values scatter about the glass's. Springs kept the hot anions from pairing. So fast a quench leaves more disorder than a real glass has, and the composition may really crystallise or unmix. VASP then calculated the cells in r²SCAN+rVV10 at one k-point, without spin. A cell counts as relaxed if no force is over 0.15 eV/Å. A learned potential proposes how the ions follow a strain or a field, and directions in which it slides are pinned. That can leave one cell's modulus a fifth too high. The moduli are Voigt's averages, an upper bound. Neighbours are counted within 1.32 times the cation's usual distance to its three nearest anions, and their means are over the cations. The mean bond length averages each kind of bond's median. The formation energy is from the elements' crystals and molecules, whose runs had their own cutoff and k-meshes, with no correction. The electrons' responses are plain r²SCAN's. ε∞ is from our DFT code, by perturbation theory on a 3×3×3 mesh, with the cells as VASP had relaxed them. The ions' part of κ is VASP's, with Born charges from a finite field at one k-point. The spectrum is VASP's, of independent electrons on a 3×3×3 mesh, with the empty bands raised by HSE06's shift. Tauc's line is fitted where α is 30,000 to 200,000 per cm, and no gap is given where it ends well below the cells' lowest transitions. The index is at 633 nm, from our DFT code's ε∞, with that spectrum's dispersion.", "check_against_measurements": {"summary": "Against measurements on dense films and bulk glasses of oxides and oxynitrides, this method's mean error, and its root-mean-square error in a change, were: density 1% low and 5% (45 cases); Young's modulus 18% low and 21% (29 cases); index 1% high and 3% (34 cases); dielectric constant κ 3% low and 37% (76 cases); Tauc gap 13% low and 23% (31 cases, and 1 with no value). Over amorphous materials of all sorts, they were 1% high and 2% for 50 bond lengths, and 1% high and 13% for 53 coordination numbers. No formation energy or thermal conductivity was compared. Those cases had ε∞ from VASP's finite field at one k-point, so the index and κ with our DFT code's ε∞ haven't been compared with measurements.", "properties": {"density": {"bar": "met", "least_change_taken_as_resolved": "12%"}, "Young's modulus": {"bar": "missed, with an error in a change of 21% (23% among films), against a bar of 11% and 64% for predicting no change", "least_change_taken_as_resolved": "26%"}, "refractive index": {"bar": "missed, with an error in a change of 4.1% among films, against a bar of 3.5% and 19% for predicting no change", "least_change_taken_as_resolved": "7%"}, "dielectric constant κ": {"bar": "missed, with an error in a change of 37% (45% among films), against a bar of 15% and 90% for predicting no change", "least_change_taken_as_resolved": "57%"}, "mean bond length": {"bar": "missed, with an error in a change of 2.7% among films, against a bar of 2% and 22% for predicting no change", "least_change_taken_as_resolved": "4%"}, "mean coordination number": {"bar": "missed, with an error in a change of 13% (15% among films), against a bar of 10% and 69% for predicting no change", "least_change_taken_as_resolved": "17%"}}}, "atoms_in_the_cell": {"In": 12, "O": 55, "Zn": 37}, "density_g_per_cm3": 5.92, "youngs_modulus_gpa": 76.349, "mean_coordination": 4.367, "mean_bond_length_angstrom": 2.026, "formation_energy_ev_per_atom": -1.555, "static_dielectric_constant": 14.451, "refractive_index": 2.253, "bulk_modulus_gpa": 80.622, "shear_modulus_gpa": 28.442, "electronic_dielectric_constant": 4.555, "hse06_gap_between_levels_at_gamma_ev": 2.013, "failures": [], "structure_from_the_learned_potential": {"cubic_cell_side_angstrom": 11.011, "positions_angstrom": {"In": [[2.188, 9.769, 3.862], [1.852, 7.982, 9.548], [6.462, 0.074, 7.743], [2.573, 2.899, 9.776], [7.073, 5.217, 8.438], [4.924, 4.93, 10.974], [10.706, 10.42, 1.709], [2.159, 0.822, 6.644], [5.035, 1.446, 4.547], [6.71, 7.679, 5.138], [4.347, 9.13, 0.79], [10.242, 8.144, 4.152]], "O": [[8.212, 10.291, 6.458], [3.386, 0.293, 4.866], [3.402, 8.505, 2.64], [2.797, 8.578, 5.413], [9.12, 5.53, 8.459], [6.824, 4.202, 10.491], [2.532, 0.867, 10.326], [7.701, 6.847, 6.722], [7.983, 3.256, 8.181], [0.083, 9.693, 5.263], [7.306, 1.406, 0.594], [9.279, 1.671, 5.981], [0.119, 6.973, 10.481], [8.126, 4.381, 5.21], [4.862, 3.441, 4.222], [0.392, 0.15, 7.765], [4.224, 5.462, 1.812], [4.116, 2.915, 0.434], [5.687, 9.422, 4.773], [6.066, 1.681, 6.374], [5.204, 4.631, 7.209], [9.4, 0.365, 3.183], [2.427, 5.359, 5.567], [8.134, 0.5, 9.01], [5.163, 9.752, 10.049], [5.601, 6.128, 4.315], [3.419, 7.526, 8.105], [9.87, 4.202, 0.072], [0.799, 7.608, 7.67], [1.598, 2.806, 1.532], [10.896, 4.288, 7.03], [6.045, 8.344, 1.918], [3.69, 10.769, 7.539], [8.899, 6.189, 1.935], [3.132, 4.864, 9.744], [1.241, 5.749, 2.197], [5.452, 1.565, 9.086], [10.864, 3.735, 3.771], [10.267, 0.838, 0.257], [8.938, 9.347, 0.816], [8.235, 8.553, 3.864], [7.815, 3.608, 2.568], [2.882, 2.686, 7.54], [0.499, 2.635, 9.496], [0.522, 8.66, 2.604], [6.026, 9.047, 7.455], [0.948, 1.701, 5.189], [5.665, 6.403, 9.476], [6.676, 0.664, 3.522], [4.46, 0.119, 1.671], [3.069, 7.644, 0.128], [0.805, 9.633, 10.441], [1.446, 0.295, 2.577], [10.36, 6.242, 4.814], [9.542, 8.74, 8.561]], "Zn": [[7.256, 2.318, 9.739], [0.989, 5.333, 4.117], [7.974, 8.612, 7.537], [4.294, 9.526, 6.162], [7.973, 7.941, 1.883], [2.258, 7.158, 6.476], [9.218, 4.82, 3.487], [0.626, 0.455, 9.735], [10.652, 5.789, 0.933], [1.002, 2.173, 3.293], [2.667, 4.388, 1.742], [10.497, 3.095, 5.581], [4.36, 4.926, 5.373], [7.721, 2.803, 6.293], [4.727, 7.028, 2.815], [4.022, 0.131, 9.38], [11.001, 9.321, 7.224], [4.891, 2.738, 7.61], [10.1, 8.7, 10.443], [9.284, 5.568, 6.382], [5.421, 1.546, 0.638], [1.731, 4.06, 6.876], [10.342, 6.856, 8.666], [10.921, 2.668, 0.427], [8.129, 4.52, 0.864], [1.928, 7.486, 1.7], [5.135, 8.195, 8.932], [6.56, 4.332, 3.879], [8.436, 11.006, 10.857], [7.889, 10.503, 4.57], [10.381, 0.46, 4.872], [9.429, 0.549, 7.572], [5.695, 10.037, 2.942], [8.044, 1.664, 2.443], [10.008, 3.807, 8.884], [2.74, 1.1, 1.271], [4.057, 5.741, 8.318]]}}, "structure_relaxed_by_dft": {"cubic_cell_side_angstrom": 10.947, "positions_angstrom": {"In": [[2.14, 9.652, 3.84], [1.947, 7.828, 9.444], [6.448, 0.056, 7.736], [2.55, 2.951, 9.753], [7.041, 5.193, 8.379], [4.824, 5.129, 10.88], [10.573, 10.36, 1.8], [2.118, 0.823, 6.628], [4.945, 1.428, 4.503], [6.642, 7.686, 5.215], [4.378, 9.086, 0.705], [10.174, 8.087, 4.161]], "O": [[8.248, 10.201, 6.45], [3.323, 0.238, 4.87], [3.345, 8.533, 2.494], [2.925, 8.322, 5.187], [9.064, 5.493, 8.544], [6.71, 4.235, 10.416], [2.542, 0.911, 10.287], [7.686, 6.797, 6.74], [7.923, 3.231, 8.114], [0.18, 9.632, 5.24], [7.242, 1.421, 0.591], [9.178, 1.671, 5.937], [0.234, 6.888, 10.471], [8.025, 4.388, 5.176], [4.731, 3.414, 4.135], [0.368, 0.169, 7.737], [4.321, 5.455, 1.892], [4.081, 3.088, 0.399], [5.661, 9.426, 4.717], [5.988, 1.616, 6.334], [5.223, 4.582, 7.117], [9.315, 0.397, 3.216], [2.378, 5.262, 5.527], [8.089, 0.52, 8.98], [5.225, 9.733, 9.916], [5.538, 6.149, 4.353], [3.431, 7.497, 7.932], [9.787, 4.119, 0.136], [0.793, 7.522, 7.599], [1.631, 2.742, 1.55], [10.784, 4.258, 7.006], [6.017, 8.326, 1.885], [3.508, 10.55, 7.533], [8.864, 6.161, 1.924], [3.048, 4.936, 9.572], [1.329, 5.656, 2.159], [5.398, 1.55, 9.054], [10.737, 3.708, 3.705], [10.252, 0.758, 0.252], [8.902, 9.281, 0.821], [8.175, 8.499, 3.893], [7.69, 3.631, 2.539], [2.866, 2.651, 7.529], [0.497, 2.623, 9.455], [0.493, 8.559, 2.57], [6.032, 8.981, 7.322], [0.931, 1.758, 5.203], [5.639, 6.419, 9.354], [6.621, 0.706, 3.512], [4.448, 0.163, 1.599], [3.238, 7.472, 0.048], [0.999, 9.506, 10.332], [1.385, 0.275, 2.624], [10.33, 6.194, 4.815], [9.542, 8.692, 8.618]], "Zn": [[7.213, 2.349, 9.708], [0.985, 5.274, 4.053], [8.0, 8.551, 7.571], [4.221, 9.46, 6.087], [7.926, 7.895, 1.899], [2.187, 7.088, 6.356], [9.105, 4.814, 3.467], [0.675, 0.409, 9.696], [10.639, 5.68, 0.959], [0.974, 2.172, 3.296], [2.822, 4.258, 1.808], [10.364, 3.112, 5.526], [4.298, 4.897, 5.322], [7.606, 2.797, 6.217], [4.637, 7.084, 2.885], [3.963, 0.12, 9.309], [10.946, 9.266, 7.237], [4.867, 2.723, 7.578], [10.191, 8.642, 10.482], [9.24, 5.531, 6.374], [5.338, 1.653, 0.584], [1.682, 4.001, 6.86], [10.312, 6.79, 8.669], [10.862, 2.602, 0.457], [8.027, 4.541, 0.834], [1.947, 7.399, 1.589], [5.102, 8.179, 8.797], [6.42, 4.379, 3.787], [8.365, 10.93, 10.812], [7.794, 10.464, 4.59], [10.329, 0.453, 4.901], [9.387, 0.613, 7.559], [5.687, 10.024, 2.876], [7.963, 1.707, 2.444], [9.938, 3.758, 8.864], [2.662, 0.988, 1.295], [4.056, 5.711, 8.145]]}}, "run_times": ["melt and quench on the learned potential PET-MAD-S 1.6 (97 atoms): 2,184 s on 16 vCPUs (Intel Xeon).", "r²SCAN response to a field in our DFT code, 4 runs (95 to 104 atoms): 27 to 38 s each on one H100."]}